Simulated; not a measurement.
{"formula": "Cu3Au5", "space_group": "Cmmm", "property": "electric field gradients and quadrupole couplings", "method": {"name": "r²SCAN", "program": "dft", "known_error": "These runs use's own PAW data, which differ from the ground state's."}, "notes": ["The gradients are for atoms at rest. Vzz is the tensor's principal value of largest size. A coupling is the size of eQVzz/h, for the isotope's tabulated quadrupole moment Q (Stone, IAEA, INDC(NDS)-0833, 2021). A site's number counts its element's sites in the structure's order.", "Spin–orbit coupling is left out, which can move the gradients at and beside Au. In our tests it moved some heavy elements' by next to nothing, and Bi's in Bi₂Se₃ by over half."], "caution": "Some of these results are doubtful; see the notes after them.", "structure": {"cell": {"a": 7.566, "b": 8.133, "c": 3.997}, "sites": [["Cu", "2a", 0, 0, 0], ["Cu", "4j", 0, 0.2583, 0.5], ["Au", "2b", 0.5, 0, 0], ["Au", "4e", 0.25, 0.25, 0], ["Au", "4h", 0.2252, 0, 0.5]], "relaxed_in": "r²SCAN", "starting_structure": "a calculated one from the Alexandria database"}, "values": {"sites": {"Cu1": {"Vzz_1e21_V_per_m2": 1.38, "asymmetry": 0.19, "isotope": "63Cu", "quadrupole_coupling_size_MHz": 7.32, "highest_NQR_line_MHz": 3.68}, "Cu2": {"Vzz_1e21_V_per_m2": -0.2, "asymmetry": 0.41, "isotope": "63Cu", "quadrupole_coupling_size_MHz": 1.07, "highest_NQR_line_MHz": 0.549}, "Au1": {"Vzz_1e21_V_per_m2": 8.79, "asymmetry": 0.11, "Vzz_axis": "along c", "isotope": "197Au", "quadrupole_coupling_size_MHz": 116, "highest_NQR_line_MHz": 58.3}, "Au2": {"Vzz_1e21_V_per_m2": -6.95, "asymmetry": 0.77, "Vzz_axis": "at 73° to its shortest bond (to Cu)", "isotope": "197Au", "quadrupole_coupling_size_MHz": 91.9, "highest_NQR_line_MHz": 50.3}, "Au3": {"Vzz_1e21_V_per_m2": 3.91, "asymmetry": 0.79, "Vzz_axis": "along a", "isotope": "197Au", "quadrupole_coupling_size_MHz": 51.7, "highest_NQR_line_MHz": 28.4}}}, "ground_state": {"method": "r²SCAN", "program": "dft", "energy_above_hull_meV_per_atom": 15, "magnetic_order": "none"}, "notes_on_the_results": {"notes": ["At Au3, a coarser mesh of k-points changes the gradient by 9%.", "By Löwdin's projections in the DFT code, Au1's d orbitals hold 9.76 electrons, and dxy + dx²−y² − (dxz + dyz)/2 − dz² is −0.02, with z along the axis of Vzz; Au2's d orbitals hold 9.76 electrons, and dxy + dx²−y² − (dxz + dyz)/2 − dz² is +0.02, with z along the axis of Vzz; Au3's d orbitals hold 9.76 electrons, and dxy + dx²−y² − (dxz + dyz)/2 − dz² is −0.01, with z along the axis of Vzz. These counts move charge from anions to cations, so they compare only between sites with like neighbours, and to about 0.03 electron. A positive imbalance makes Vzz more positive, but uneven p orbitals, which aren't counted, often outweigh it.", "The gradient at Au1, Au2 and Au3 is less sure than the known error says. Those of linear gold(I) were 11 to 38% too small, and those of square-planar gold(III) up to 1.9 mm/s off, most of all where the measured one is near zero.", "At Cu1 and Cu2, a coarser mesh of k-points may change the gradient by up to a quarter, or by 0.04 × 10²¹ V/m² where it is small.", "The remaining notes are on the crystal's structure and ground state.", "Another structure of this formula, one from Alexandria in space group P4/mmm, lies 14 meV per atom below the crystal."]}, "run_times": {"this_property": ["r²SCAN single point with electric field gradients (8 atoms, 3,146 k-points): 1.8 min on 4 vCPUs (Intel Xeon).", "r²SCAN single point with electric field gradients on a coarser k-mesh as a check (8 atoms, 1,584 k-points): 34 s on 4 vCPUs (Intel Xeon).", "r²SCAN single point (8 atoms, 792 k-points): 49 s on 4 vCPUs (Intel Xeon).", "Together these used 13 vCPU-minutes."]}}